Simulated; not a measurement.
{"formula": "Li3GaP2", "space_group": "Ibam", "property": "band gap", "method": {"name": "HSE06, without phonons or spin–orbit coupling, but for the values that name the coupling", "program": "dft", "known_error": "In our tests on 150 semiconductors to which it gave 1 to 4 eV, HSE06 missed the measured gap by 0.3 eV on average, and was up to about 1 eV too narrow in ionic ones."}, "notes": ["Coordinates of k are in the reciprocal axes of the conventional cell."], "values": {"band_gap_eV": 1.04, "gap_type": "indirect", "valence_top_at": "Γ", "conduction_bottom_at": "zone-boundary point k = (0, 1, 0)", "least_direct_gap_eV": 1.4, "least_direct_gap_at": "zone-boundary point k = (0, 1, 0)", "band_gap_with_spin_orbit_eV": 1.04}, "measured": ["Measured on Li3GaP2 (Cmce): band gap 2.18 eV (powder, UV-Vis reflectance)."], "structure": {"cell": {"a": 5.299, "b": 12.513, "c": 5.958}, "sites": [["Li", "4a", 0, 0, 0.25], ["Li", "8j", 0.2368, 0.1828, 0], ["Ga", "4b", 0.5, 0, 0.25], ["P", "8j", 0.2313, 0.3849, 0]], "relaxed_in": "r²SCAN", "starting_structure": "a calculated one, made by putting other elements into a structure from the Materials Project or the Crystallography Open Database and relaxing it with the learned potential PET-OMat"}, "ground_state": {"method": "r²SCAN", "program": "dft", "energy_above_hull_meV_per_atom": 78, "band_gap_eV": 0.68, "magnetic_order": "none"}, "notes_on_the_results": {"notes": ["Spin–orbit coupling doesn't change the gap in r²SCAN on this structure, and so is taken not to change HSE06's.", "The remaining notes are on the crystal's structure and ground state.", "The crystal lies 78 meV per atom above another structure of this formula, one from our own calculations in space group Cmce."]}, "run_times": {"this_property": ["HSE06 single point with band energies (12 atoms, 75 k-points, bands at 3 k-points): 18 s on 16 vCPUs (Intel Xeon).", "r²SCAN+SOC single point with band energies (12 atoms, 75 k-points, with a search for the band edges over many further k-points): 12 s on 16 vCPUs (Intel Xeon).", "Together these used 8.0 vCPU-minutes.", "Of these, the runs added for a study of the band edges with spin–orbit coupling (methods run: r²SCAN+SOC) used 3.2 vCPU-minutes.", "A calculation may also rest on runs that weren't added for it."]}}